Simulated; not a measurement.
{"subject": "Diffusion of one Mo adatom on Ru(0001) under 1.5% of biaxial compression", "series": ["Adatoms on Ru(0001) under 1.5% of biaxial compression, in which the adatom changes", "Mo adatoms on Ru(0001), under strain, in which the biaxial strain changes"], "substrate": "The cell has Ru₆₄ and one adatom, in 10.62 × 10.62 Å at 60°, and is 21.9 Å high. It was cut from the hcp crystal (a = 2.697 Å in r²SCAN+rVV10, and r²SCAN+rVV10's c/a of 1.577), with close-packed rows along x, and its lowest 32 atoms are held. The clean slab was relaxed in each semilocal method, also from one random shake, which found nothing lower by over 0.02 eV. No other reconstruction was tried, whatever the real face does.", "method": {"r²SCAN+rVV10": "Plane-wave PAW in the DFT code, with a cutoff of 450 eV (the middle of a smooth one), 3 × 3 k-points centred on Γ, Gaussian smearing of 0.15 eV extrapolated to zero, and a dipole correction. Sites and saddles were run without spin, unless a test of each found a lower magnetic state. Each site and saddle is converged to 0.03 eV/Å on DFT's own forces, and each saddle's DFT curvature along its path is negative or nearly zero, unless a doubt says otherwise. Forces had an SCF tolerance of 1e-6 eV an atom, which is looser than the default. Each energy had the default, and the program's search for lower electronic states.", "PBEsol": "Converged in the same way at its own lattice constant (-0.2%), with a cutoff of 420 eV. Its points began at r²SCAN+rVV10's, and it had no search of its own for other sites or paths.", "RPBE": "Converged in the same way at its own lattice constant (+1.4%), with a cutoff of 420 eV. Its points began at r²SCAN+rVV10's, and it had no search of its own for other sites or paths.", "search": "The learned potential PET-MAD-S v1.6.0 and then PET-OMAD-S v1.0.0, corrected to this case's 13 r²SCAN+rVV10 points, proposed the structures. From 6 unlike places it found 2 sites and traced 2 paths between sites, and 1 exchange with one surface atom, of which DFT followed the lowest if it came within about 0.6 eV of the hops. Every energy here is DFT's, but which sites a saddle joins, and the stability of each point in other directions, rest on that corrected potential. An exchange that DFT didn't follow can still end far below the adatom's lowest site.", "left_out": "The energies have no zero-point or thermal part, and no spin–orbit coupling. The cell is neutral, and the surface has no defects but those named."}, "known_errors": ["No measurement on a strained, capped, alloyed or partly covered metal was compared. Against 87 measured barriers on flat faces, mostly of metals, r²SCAN+rVV10's median error is 26% (0.08 eV), more often too high than too low, which misses our mark of 20%. Between cases that share an adatom or a substrate and differ by over 0.1 eV, it has the right order in 169 of 186 pairs, with a mean error of 47% of the mean difference. The measurements have errors too, and those of different laboratories sometimes differ severalfold. On the 67 that all three have, the median errors are 25% in r²SCAN+rVV10, 26% in PBEsol and 19% in RPBE.", "Against 26 measured adsorption energies of metal atoms, nearly all on metals, r²SCAN+rVV10's median error is 26% (0.53 eV; always guessing the measured median gives 15%), and it binds too strongly in 21. That misses our mark of 10%.", "A harder search from other starts, begun on another potential, was made for 24 random cases of this sort. It changed none of 31 barriers by over 0.03 eV, and 2 more had a value in only one of the searches. Rearranged structures are only met by chance, and it met one over 0.1 eV below the usual search's lowest in 1 of those cases. In one its lowest site was 1.6 eV (20%) higher.", "In 15 random cases on flat metals, two more layers with a finer k-mesh and more vacuum changed barriers by a mean of 0.01 eV (2% of their mean size) and at most 0.03 eV, and adsorption energies by a mean of 0.04 eV (1% or less of their mean size) and at most 0.14 eV. In 1 case the larger cell gave no barrier. In one more the two cells' lowest sites were unlike structures, 2.8 eV apart.", "In 11 random cases on flat metals, a wider cell changed barriers by a mean of 0.01 eV (3% of their mean size) and at most 0.07 eV, and adsorption energies by a mean of 0.04 eV (1% of their mean size) and at most 0.11 eV. In one more the two cells' lowest sites were unlike structures, 1.1 eV apart."], "meanings": "An adsorption energy is from the clean slab and the free atom, and is negative where the atom binds. A barrier for hopping is the highest saddle on the lowest route that was found from the adatom's lowest site to a copy of it, less that site's energy. A structure counts as rearranged, and not as a site, if an atom of the slab has left its place, or if the adatom lies over 2 Å below where it would touch the slab from above (by covalent radii).", "energies_eV": {"barrier for hopping, in the easiest direction": {"r²SCAN+rVV10": 0.59, "PBEsol": 0.583, "RPBE": 0.545}, "adsorption energy": {"r²SCAN+rVV10": -4.942, "PBEsol": -5.995, "RPBE": -4.698}}, "agreement_between_methods": ["The barrier for hopping spans 0.045 eV among these 3 methods, or 8% of their mean size.", "The adsorption energy spans 1.297 eV among these 3 methods, or 25% of their mean size.", "They agree on the sign of each energy that more than one of them gives."], "rates_per_second": {"about": "At 25, 100, 250 and 400 °C, for crossing one copy of that saddle from the site that its barrier counts from, by transition-state theory with no tunnelling or recrossing. Every method takes r²SCAN+rVV10's prefactors, which treat the adatom alone, on a held slab, as a quantum harmonic oscillator. The prefactors haven't been checked against measurements, and an error of 0.1 eV in a barrier changes a rate 49-fold at 25 °C and 5.6-fold at 400 °C.", "hopping, in the easiest direction": {"prefactor": "3.0e12, 3.0e12, 3.0e12, 3.0e12 (from vibrations of 3.4, 3.4 and 7.7 THz at the site, and 4.0 and 7.5 THz across the saddle)", "r²SCAN+rVV10": "3.2e2, 3.2e4, 6.2e6, 1.1e8", "PBEsol": "4.2e2, 4.0e4, 7.2e6, 1.3e8", "RPBE": "1.8e3, 1.3e5, 1.7e7, 2.5e8", "fastest_over_slowest": "5.8, 4.1, 2.7, 2.2"}}, "routes_in_r²SCAN+rVV10": {"barrier for hopping, in the easiest direction": "Routes of this height span the whole plane. On the corrected potential one of them has 2 moves, of 1.5 and 1.5 Å, and advances by (1.3, -2.3) Å."}, "sites_and_saddles_in_r²SCAN+rVV10": {"lowest site": {"place": "an hcp hollow (above an atom of the second layer)", "nearest_neighbours_A": "3 Ru at 2.33", "height_over_the_clean_slab's_outermost_atom_A": 1.76, "most_displaced_atom_of_the_slab": "Ru, by 0.13 Å", "adatom's_Bader_charge_e": 0.52, "adatom's_Hirshfeld_moment_muB": 0.0, "change_in_the_work_function_eV": -0.76, "atoms_around_the_adatom_A": "Mo 0.00 0.00 0.00; Ru -1.41 -0.82 -1.67; Ru 1.41 -0.82 -1.67; Ru 0.00 1.63 -1.67; Ru -2.66 1.54 -1.75; Ru 0.00 -3.07 -1.75; Ru 2.66 1.54 -1.75; Ru 0.00 0.00 -3.87"}, "saddle of the hop": {"energy_over_the_lowest_site_eV": 0.59, "place": "0.3 Å from a bridge", "nearest_neighbours_A": "2 Ru at 2.26, 1 Ru at 2.65", "height_over_the_clean_slab's_outermost_atom_A": 1.8, "most_displaced_atom_of_the_slab": "Ru, by 0.14 Å", "adatom's_Bader_charge_e": 0.51, "adatom's_Hirshfeld_moment_muB": 0.0, "change_in_the_work_function_eV": -0.77, "adatom's_rough_share_of_the_motion_along_the_path": 0.92, "atoms_around_the_adatom_A": "Mo 0.00 0.00 0.00; Ru 0.51 -1.37 -1.72; Ru -0.93 1.13 -1.72; Ru 1.78 1.03 -1.68; Ru -2.22 -1.28 -1.75; Ru 3.12 -1.28 -1.79; Ru 0.45 3.34 -1.79; Ru -0.88 -0.51 -3.90; Ru -0.89 -3.59 -1.80; Ru -3.56 1.03 -1.80"}, "other site 1": {"energy_over_the_lowest_site_eV": 0.49, "place": "an fcc hollow (above no atom of the second layer)", "nearest_neighbours_A": "1 Ru at 2.33, 2 Ru at 2.34", "height_over_the_clean_slab's_outermost_atom_A": 1.81, "most_displaced_atom_of_the_slab": "Ru, by 0.14 Å", "adatom's_Bader_charge_e": 0.53, "adatom's_Hirshfeld_moment_muB": 0.0, "change_in_the_work_function_eV": -0.75, "atoms_around_the_adatom_A": "Mo 0.00 0.00 0.00; Ru -1.39 0.80 -1.69; Ru 1.39 0.80 -1.70; Ru 0.00 -1.61 -1.69; Ru 0.00 3.08 -1.79; Ru 2.67 -1.54 -1.79; Ru -2.67 -1.54 -1.79"}}, "clean_surface": {"work_function_eV": {"r²SCAN+rVV10": 5.23, "PBEsol": 5.25, "RPBE": 4.91}, "top_layer's_d_band_centre_from_the_Fermi_level_eV": {"r²SCAN+rVV10": {"Ru": -1.63}}}, "free_atom": {"moment_muB": {"r²SCAN+rVV10": 6.0, "PBEsol": 6.0, "RPBE": 6.0}}, "run_times": ["r²SCAN+rVV10 relaxation of a bulk metal in the DFT code (2 atoms): 12 s on 8 vCPUs (AMD EPYC).", "r²SCAN+rVV10 relaxation of a clean slab (64 atoms): 849 s on 16 vCPUs (AMD EPYC).", "search for sites and paths on the learned potential PET-MAD-S v1.6.0 (65 atoms): 193 s on 8 vCPUs (Intel Xeon).", "r²SCAN+rVV10 single points that steer the search in the DFT code, 2 runs (65 atoms): 197 s each on 16 vCPUs (AMD EPYC).", "search for sites and paths on the learned potential PET-OMAD-S v1.0.0, corrected to the DFT points so far, 2 runs (65 atoms): 89 to 94 s each on 8 vCPUs (AMD EPYC, Intel Xeon).", "r²SCAN+rVV10 points that settle a minimum, and its search for lower states, in the DFT code, 2 runs (65 atoms): 539 to 1,953 s each on 16 vCPUs (AMD EPYC, Intel Xeon).", "r²SCAN+rVV10 points that settle a saddle, and its search for lower states, in the DFT code (65 atoms): 1,981 s on 16 vCPUs (Intel Xeon).", "r²SCAN+rVV10 single point of a clean slab, with the search for lower states, in the DFT code (64 atoms): 1,135 s on 16 vCPUs (AMD EPYC).", "r²SCAN+rVV10 states of a free atom in the DFT code (1 atoms): 25 s on 8 vCPUs (AMD EPYC).", "r²SCAN+rVV10 single points for the adatom's vibrations in the DFT code, 2 runs (65 atoms): 182 to 200 s each on 16 vCPUs (AMD EPYC).", "PBEsol relaxation of a bulk metal in the DFT code (2 atoms): 8 s on 8 vCPUs (AMD EPYC).", "PBEsol relaxation of a clean slab, 2 runs (64 atoms): 26 to 295 s each on 16 vCPUs (AMD EPYC).", "PBEsol single point of a clean slab, with the search for lower states, in the DFT code (64 atoms): 287 s on 16 vCPUs (AMD EPYC).", "PBEsol states of a free atom in the DFT code (1 atoms): 10 s on 8 vCPUs (AMD EPYC).", "PBEsol points that settle a minimum, and its search for lower states, in the DFT code (65 atoms): 285 s on 16 vCPUs (AMD EPYC).", "PBEsol points that settle a saddle, and its search for lower states, in the DFT code (65 atoms): 323 s on 16 vCPUs (AMD EPYC).", "RPBE relaxation of a bulk metal in the DFT code (2 atoms): 8 s on 8 vCPUs (AMD EPYC).", "RPBE relaxation of a clean slab, 2 runs (64 atoms): 19 to 280 s each on 16 vCPUs (AMD EPYC).", "RPBE single point of a clean slab, with the search for lower states, in the DFT code (64 atoms): 216 s on 16 vCPUs (AMD EPYC).", "RPBE states of a free atom in the DFT code (1 atoms): 9 s on 8 vCPUs (AMD EPYC).", "RPBE points that settle a minimum, and its search for lower states, in the DFT code (65 atoms): 457 s on 16 vCPUs (AMD EPYC 9755).", "RPBE points that settle a saddle, and its search for lower states, in the DFT code (65 atoms): 812 s on 16 vCPUs (AMD EPYC)."]}